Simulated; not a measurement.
{"formula": "Cs2NiMoSe4", "space_group": "Fddd", "property": "relaxed structure and formation energy", "method": {"name": "r²SCAN+rVV10", "program": "dft"}, "notes": ["A learned potential took the relaxation's first steps, and DFT finished it. No distortion of lower symmetry was looked for, except any that an order of spins or orbitals brings, so the crystal may be unstable against one.", "The hull is built from a list of measured and predicted phases of these elements, in the same method. Most of those were relaxed by a learned potential and then loosely by DFT, which in a few left the potential's cell as it was.", "In our tests the cohesive energies of 22 transition metals missed by 0.4 eV per atom on average, and a compound carries its elements' errors in proportion.", "Our list of phases has no other structure of this formula, so none was compared."], "caution": "Some of these results are doubtful; see the notes after them.", "values": {"formation_energy_eV_per_atom": -0.952, "energy_above_hull_meV_per_atom": 0, "cohesive_energy_eV_per_atom": 3.86, "band_gap_eV": 0.67, "gap_is_direct": false, "least_direct_gap_eV": 0.85, "density_g_per_cm3": 4.9, "volume_Å3_per_atom": 31.21, "magnetic_order": "none", "dimensions_of_bonding": 3, "is_polar": false, "nearest_neighbours_Å": {"Ni–Se": 2.34, "Mo–Se": 2.36, "Cs–Se": 3.6}, "neighbours": {"Cs": "8 Se at 3.60 to 3.86 Å", "Ni": "4 Se at 2.34 Å and 2 Mo at 2.77 Å [NiSe₄ tetrahedron]", "Mo": "4 Se at 2.36 Å and 2 Ni at 2.77 Å [MoSe₄ tetrahedron]", "Se": "1 Ni at 2.34 Å, 1 Mo at 2.36 Å (Ni–Se–Mo 72°) and 4 Cs at 3.60 to 3.86 Å"}, "lowest_mixture_of_other_formulas": [{"formula": "Cs3MoSe4", "space_group": "Pnma", "share_of_atoms": 0.424, "formation_energy_eV_per_atom": -1.133, "structure_is_by_analogy": true}, {"formula": "Cs2Ni3Se4", "space_group": "Fmmm", "share_of_atoms": 0.375, "formation_energy_eV_per_atom": -0.782, "structure_is_from": "the Materials Project"}, {"formula": "MoSe2", "space_group": "R3m", "share_of_atoms": 0.148, "formation_energy_eV_per_atom": -0.754, "structure_is_from": "the Materials Project"}, {"formula": "CsMo3Se3", "space_group": "P6_3/m", "share_of_atoms": 0.053, "formation_energy_eV_per_atom": -0.861, "structure_is_from": "the Materials Project"}], "energy_above_that_mixture_meV_per_atom": -21}, "structure": {"origin_choice": 2, "cell": {"a": 5.532, "b": 14.545, "c": 24.828}, "sites": [["Cs", "16g", 0.125, 0.125, 0.4457], ["Ni", "8a", 0.125, 0.125, 0.125], ["Mo", "8b", 0.125, 0.125, 0.625], ["Se", "32h", 0.1222, 0.2826, 0.3208]], "relaxed_in": "r²SCAN+rVV10", "before_relaxation": {"source": "a guess, made by putting other elements into another crystal's structure, and relaxing or resizing it with learned potentials", "space_group": "Fddd", "origin_choice": 2, "cell": {"a": 5.499, "b": 14.82, "c": 25.748}, "sites": [["Cs", "16g", 0.125, 0.125, 0.4473], ["Ni", "8a", 0.125, 0.125, 0.125], ["Mo", "8b", 0.125, 0.125, 0.625], ["Se", "32h", 0.12, 0.2844, 0.3228]]}}, "notes_on_the_results": {"notes": ["With a gap as narrow as this crystal's, r²SCAN+rVV10 can put the wrong valley lowest, as it does in Ge.", "Through its 4 Se, Ni shares edges with 2 Mo. Through its 4 Se, Mo shares edges with 2 Ni. That count leaves out Cs.", "The formation energy is relative to bcc Cs, ferromagnetic fcc Ni, bcc Mo and trigonal Se.", "The relaxed crystal is itself among the listed phases, one built by analogy with a form of Cs₂NiCrSe₄.", "No lower state came from starting with parallel spins.", "The band gap is indirect, from a point near k = (0.47, 0.84, 0.09) to Γ. The least direct gap lies at Γ. Here k is in the reciprocal axes of the conventional cell.", "At its size, the gap in r²SCAN+rVV10 is typically 20 to 40% too narrow, by our tests, and can be under half the real one."], "on_the_method": {"known_error": "On compounds with a large volume per atom in our tests, it missed measured formation enthalpies by 0.06 eV per atom and volumes by 1.7% on average. Its competing phases and elements may have used any of our builds. Put on one zero, their energies agreed within 0.13 meV per atom in nine of ten, but about one magnetic run in fifty ended in another state."}}, "run_times": {"relaxation_and_ground_state": ["The learned potential PET-OMat, first guess at the structure, which DFT may not use (16 atoms): 9 s on 4 vCPUs (Intel Xeon).", "r²SCAN+rVV10 single point, 2 runs (16 atoms): 16 s (40 k-points, light settings) and 31 s (20 k-points, spin-polarised) on 4 vCPUs (Intel Xeon).", "r²SCAN+rVV10 single point, 3 runs (16 atoms): from 10 s (40 k-points, spin-polarised, light settings) to 16 s (120 k-points) on 16 vCPUs (Intel Xeon), summing to 36 s.", "r²SCAN+rVV10 relaxation (16 atoms, 40 k-points, 6 steps): 23 s on 16 vCPUs (Intel Xeon).", "r²SCAN+rVV10 single point with band energies, 3 runs (16 atoms, 80 k-points): from 5 s (bands at 15 k-points) to 18 s (bands at 72 k-points) on 16 vCPUs, summing to 35 s.", "Together these used 29 vCPU-minutes."]}}